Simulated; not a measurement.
{"formula": "CrZn7", "space_group": "Fm-3m", "property": "magnetocrystalline anisotropy and orbital moments", "method": {"name": "r²SCAN with spin–orbit coupling, in the projected form, by second variation, summed by tetrahedra", "program": "dft", "known_error": "On 20 ferromagnetic metals in our tests, given their measured structures and orders, it had the measured easy direction for 16 and the anisotropy constant within a factor of two for 10, but another order can reverse its sign. r²SCAN has no unique form for spins that can tilt. On 60 random magnets with small cells, in the DFT code but with smearing, older PAW data and coarser k-meshes, the spin–orbit part in its multicollinear form, which we trust less, differed from the projected form's by a median of 21%, and had the other sign for 6. In the projected form, second variation came within 10% of self-consistent runs for 56 of the 58 of those that had both."}, "notes": ["The anisotropy is for 0 K, and includes the dipolar energy. We haven't tested the orbital moments against measurements.", "An element's sites are numbered as they come in the structure.", "The remaining notes are on the crystal's structure and ground state.", "r²SCAN puts the magnetic metals Cr, Fe and Co too low in energy beside many of their compounds, so one that has been made can seem unstable, most of all where that element is among its competing phases.", "r²SCAN can give a metal moments that are too large, or that the real one lacks, and can choose the wrong order."], "caution": "The crystal's structure or ground state is in some doubt; see the notes after the results.", "structure": {"cell": {"a": 7.678}, "sites": [["Cr", "4a", 0, 0, 0], ["Zn", "4b", 0.5, 0.5, 0.5], ["Zn", "24d", 0, 0.25, 0.25]], "relaxed_in": "r²SCAN", "starting_structure": "a calculated one, made by putting other elements into a structure from the Materials Project or the Crystallography Open Database and relaxing it with the learned potential PET-OMat"}, "values": {"anisotropy_constant_MJ_per_m3": -0.0074, "anisotropy_energy_meV_per_magnetic_atom": -0.0052, "easy_plane_at_right_angles_to": "c", "direction_is_clear_of_the_k_point_error": false, "orbital_moments_μB": {"spins along c": {"Cr": -0.018}, "spins along a": {"Cr": -0.016}}}, "ground_state": {"method": "r²SCAN", "program": "dft", "energy_above_hull_meV_per_atom": 41, "magnetic_order": "antiferromagnetic"}, "notes_on_the_results": {"notes": ["In the calculated order, spins are opposed in 2/3 of the Cr–Cr pairs at 5.43 Å and in none at 7.68 Å. The real crystal's pattern can be another.", "Spin–orbit coupling is added to the collinear state by second variation. In r²SCAN the spin moments within atomic spheres are Cr ±3.17; Zn2 ±0.03 and 0.00 μB.", "The spins come out lying in the plane at right angles to c. Along c they cost 0.0052 meV per magnetic atom more, so K = −0.0074 MJ/m³, to within about 0.0038 from the k-points and how they are summed. K is too near its error, so which direction is easier isn't settled. The order has less symmetry than the crystal, and this is for the domain whose spins are reversed by the shortest step along [011] and kept by that along [110].", "In meV per magnetic atom, the energy along a less that along c is made of +0.0092 from spin–orbit coupling in second variation with smearing, +0.0016 from removing the smearing and −0.0160 from the dipolar fields between the atoms (without a sample's shape). Half the change in each element's spin–orbit energy is Cr +0.0206, Zn −0.0118. That splits what two elements cause together equally between them, and would add up to the first part if second order were exact.", "Orbital moments are means over a site's atoms, projected on orthogonalised (Löwdin) atomic orbitals, in second variation, and positive where parallel to the atom's spin.", "The dipolar part is summed over the spin density of the run without spin–orbit coupling. It leaves out each atom's field on itself, taking an atom to be all the points that lie nearest to it. With touching spheres as the atoms, it would be −0.0157 meV per magnetic atom, in place of −0.0160.", "In its projected form, r²SCAN sees the spin density only along the direction that is being tested, so a tilt of the spins away from that direction has no exchange field.", "The finest k-mesh has 1,960 points. The directions' energies are summed on it by tetrahedra, which have no smearing but converge more slowly with the k-mesh. The density, the spin and orbital moments and the elements' shares have a Gaussian smearing of 0.1 eV. The PAW data and the cutoff, of 528 eV, are the defaults of the DFT code.", "The remaining notes are on the crystal's structure and ground state.", "In its magnetic order, a distortion strains the crystal by up to 1.9%, which is averaged out in the structure that is given."]}, "run_times": {"this_property": ["r²SCAN single point (16 atoms, 245 k-points, spin-polarised): 15 s on 4 vCPUs (Intel Xeon).", "NumPy and SciPy, dipolar sum over the spin density: 6 s on 4 vCPUs (Intel Xeon).", "r²SCAN single point with force-theorem magnetic anisotropy, continued from the converged state (16 atoms, 245 k-points, 1,960-point k-mesh for the non-self-consistent bands, spin-polarised): 5.7 min on 4 vCPUs (Intel Xeon).", "Together these used 24 vCPU-minutes."]}}